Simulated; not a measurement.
{"formula": "Cs3KAg2F9", "space_group": "P-3m1", "property": "refractive index and optical absorption", "method": {"name": "r²SCAN by independent particles, moved to HSE06's gap, without excitons, local fields, phonons or spin–orbit coupling", "program": "dft", "known_error": "We have no test on magnets, and in our tests on 54 other crystals with direct gaps over 1.2 eV, it missed the refractive index measured below the gap by 3% on average."}, "notes": ["In a magnet one shift for all transitions is crude, and those within an ion's own shell, which colour many such crystals, are missing. Its magnetic order, with its orbitals, has less symmetry than the given structure, and so adds to any difference between polarisations. Domains, or warmth, would average that part out.", "The onsets share the error of HSE06's gap. We have no test on such magnets, and in our tests on 44 magnetic insulators of 3d metals HSE06 missed the measured gap by 0.7 eV on average.", "The remaining notes are on the crystal's structure and ground state.", "r²SCAN can choose the wrong magnetic order, or give one to a crystal that really has none."], "caution": "Some of these results are doubtful; see the notes after them.", "values": {"refractive_index_at_long_wavelengths": 2.49, "electronic_permittivity": 6.35, "refractive_index_at_589_nm": 2.27, "refractive_index_at_589_nm_by_polarisation": {"across c": 1.34, "along c": 4.14}, "birefringence_at_long_wavelengths": 0.835, "birefringence_at_589_nm": 3.501, "abbe_number": null, "onset_of_direct_absorption_at_1_per_μm_eV": 1.1, "onset_above_band_gap_eV": 0.04, "onset_of_direct_absorption_at_10_per_μm_eV": 1.19, "direct_absorption_at_589_nm_per_μm": 46, "efficiency_of_an_ideal_solar_cell_0.5_μm_thick_by_direct_absorption_percent": 27.9}, "structure": {"cell": {"a": 6.387, "c": 7.901}, "sites": [["Cs", "1a", 0, 0, 0], ["Cs", "2d", "1/3", "2/3", 0.3434], ["K", "1b", 0, 0, 0.5], ["Ag", "2d", "1/3", "2/3", 0.852], ["F", "3e", 0.5, 0, 0], ["F", "6i", 0.1793, 0.8207, 0.6954]], "relaxed_in": "r²SCAN", "starting_structure": "a calculated one from the Alexandria database"}, "ground_state": {"method": "r²SCAN", "program": "dft", "energy_above_hull_meV_per_atom": 21, "magnetic_order": "antiferromagnetic"}, "notes_on_the_results": {"notes": ["Every transition is moved up by 0.54 eV, which makes the least direct gap 1.10 eV, as in HSE06. The band gap in HSE06 is 1.06 eV, and without phonons nothing is absorbed between the two.", "The transition across r²SCAN's least direct gap is weak: its Kane energy 2|p|²/m is 0.04 eV, as a mean over polarisations (0.06 across c and 0.01 along c). No transition at that point up to 3.0 eV higher has a mean Kane energy of 1 eV. But absorption is strong just above that gap, so the transition across the least direct gap doesn't describe the edge.", "The polarisations' onsets lie close together: their spread, from where one reaches 1 per μm to where all do, is 0.01 eV.", "Up to 8 eV, the mean ε₂, smoothed by 0.1 eV, has peaks of 15 at 1.3 eV, 8.6 at 2.1 eV, 0.36 at 3.8 eV and 2.1 at 4.7 eV.", "Light of 589 nm lies above the direct gap, so the index there is the real part of a complex one, which we haven't tested and which can change fast with the wavelength. The mean index doesn't rise from 656 nm to 486, where it is 2.26 and 0.00, so it has no Abbe number.", "The mean indices, the absorption, its onsets and the efficiency are from n and k averaged over the three principal polarisations, whose permittivities are the eigenvalues of the complex tensor. The electronic permittivity is the mean of those eigenvalues in the static limit, and so needn't be the mean index squared. At 589 nm the three polarisations have indices of 0.91, 1.51 and 4.39, and coefficients 4πk/λ of 27, 77 and 33 per μm. The calculated state has less symmetry than the space group, so the principal polarisations aren't those that the space group singles out, and this spectrum is that of one domain. A figure across c is from ε averaged over that plane. Where the polarisations differ much, a real film or powder can be far from their mean, depending on its grains' size and orientation. Strong transitions at lower photon energies push at least one polarisation's ε₁ near or below zero there. Local fields and those transitions' lifetimes would move and weaken that resonance, so the values at this wavelength are only rough.", "Sunlight (AM1.5G) offers 45.2 mA/cm² above the band gap of 1.06 eV, of which a film 500 nm thick on a mirror, with no reflection at its front, absorbs 39.6. With only the radiative loss of a perfect absorber with that gap, a film's efficiency would be 27.9%.", "At photon energies where a polarisation has a negative ε₁ and an ε₂ under 0.05, it reflects light and hardly absorbs it, so its k counts as zero in the absorption, the onsets and the efficiency. That holds for a uniform film, and for these smeared lines, which have no far tails. Lines with tails could absorb much of that light, and so could a film of very fine grains, unless all three ε₁ are negative. Counting that k would raise the efficiency from 27.9 to 30.7%.", "The order of its spins splits polarisations that the given structure makes alike, so the spread of the onsets is unsure, and the birefringence may owe something to that order.", "The remaining notes are on the crystal's structure and ground state.", "In its magnetic order, a distortion strains the crystal by up to 1.9% and shifts atoms by up to 0.05 Å, which is averaged out in the structure that is given.", "Without a U, the gap in r²SCAN of a compound with moments on an open d shell can be several times too narrow."]}, "run_times": {"this_property": ["HSE06 single point with band energies (30 atoms, 16 k-points, bands at 8 k-points, spin-polarised): 2.6 min on 16 vCPUs (Intel Xeon).", "r²SCAN single point with independent-particle optics (30 atoms, 72 k-points, 36-point k-mesh for the optics, 246 bands, k·p interpolation between the k-points, spin-polarised): 73 s on 16 vCPUs (Intel Xeon).", "r²SCAN single point with independent-particle optics (30 atoms, 72 k-points, 1 k-point for the optics, 41 empty bands, spin-polarised): 60 s on 16 vCPUs (Intel Xeon).", "Together these used 77 vCPU-minutes."]}}